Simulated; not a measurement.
{"formula": "Se2S", "space_group": "C2", "property": "point defect", "of": {"defect": "Cl on S's site"}, "method": {"name": "HSE06 supercell at one k-point, with the atoms held where r²SCAN+rVV10 left them after a search in PBEsol, and corrected for its size", "program": "VASP 6.6.1, with our DFT code for the band gap and the permittivities, and pydefect 0.10.1 for the correction"}, "notes": ["Charges from +1 to −1 were calculated, in a supercell of 48 atoms whose images lie 11.5 Å apart. There, at one mean-value k-point, away from Γ, VASP relaxed eleven defect structures with PBEsol, and then, with r²SCAN+rVV10, the best at each charge that the defect held. A relaxation stops, often at its first step in the second functional, once it is predicted to gain under 4 meV more in the first or 8 meV in the second, and that gain is counted. One that runs out of steps may have up to 50 meV left. The size correction (after Kumagai and Oba) uses a static permittivity of 6.5 to 12.2 by axis.", "Only the nearest neighbours are listed, so longer bonds may be left out.", "The remaining notes are on the crystal's structure and ground state.", "The gap in r²SCAN+rVV10 is typically 20 to 30% too narrow, by our tests."], "caution": "Some of these results are doubtful; see the notes after them.", "structure": {"cell": {"a": 7.288, "b": 4.448, "c": 4.824, "beta": 90.69}, "sites": [["Se", "4c", 0.1148, 0, 0.3256], ["S", "2a", 0, 0.6933, 0]], "relaxed_in": "r²SCAN+rVV10", "starting_structure": "a calculated one from the Alexandria database"}, "values": {"host_band_gap_eV": 2.05, "stable_charges": [1, 0, -1], "transition_levels": [{"charges": "+1/0", "above_valence_band_eV": 0.51, "below_conduction_band_eV": 1.54}, {"charges": "0/-1", "above_valence_band_eV": 1.33, "below_conduction_band_eV": 0.72}]}, "ground_state": {"method": "r²SCAN+rVV10", "program": "our DFT code", "energy_above_hull_meV_per_atom": 35, "magnetic_order": "none"}, "notes_on_the_results": {"notes": ["VASP then ran HSE06 on three of the defect's structures and on the perfect cell, with the atoms held. Those are the states that were stable in r²SCAN or might become so, and the hybrid hasn't tested any other charge. The valence-band top is the perfect cell's highest level, moved by r²SCAN's step from its k-point to the true top, and the gap of 2.0 eV is HSE06's by our DFT code.", "As the Fermi level rises through the gap, the defect's charge goes from +1 to 0, then −1. (+1/0) lies 0.51 eV above the valence-band top and 1.54 eV below the conduction-band bottom. (0/−1) lies 1.33 eV above the valence-band top and 0.72 eV below the conduction-band bottom.", "Counting from the valence-band top, the study from r²SCAN+rVV10's energies, in the same gap, has (+1/0) at 0.50 eV; (0/−1) at 1.18 eV.", "At a charge of +1, it has 2 Se at 2.48 to 2.68 Å, where S had 2 Se at 2.24 Å, and lies 0.3 Å off the site. At a charge of 0, with one unpaired electron and 62% of the atoms' spin on one Se, it has 1 Se at 2.30 Å, where S had 2 Se at 2.24 Å (of which 1 Se is now 3.21 Å away), and lies 0.7 Å off the site. At a charge of −1, it has 1 Se at 2.28 Å, where S had 2 Se at 2.24 Å (of which 1 Se is now 3.47 Å away), and lies 0.8 Å off the site.", "At a charge of −1 at least one starting structure didn't settle, or rearranged the whole cell, and is left out."], "on_the_method": {"known_error": "Twenty donors' levels were 0.13 eV from measured ones on average, but the eight deeper than 0.1 eV were 0.3 off and the worst 1.2."}}, "run_times": {"this_property": ["Our DFT code, r²SCAN single point, 2 runs (3 atoms): 6 s (128 k-points) and 9 s (486 k-points) on 4 vCPUs (Intel Xeon).", "Our DFT code, r²SCAN single point with band energies, 3 runs (3 atoms, 128 k-points): from 6 s (bands at 27 k-points) to 11 s (bands at 215 k-points) on 4 vCPUs (Intel Xeon), summing to 24 s.", "Our DFT code, HSE06 single point with band energies (3 atoms, 180 k-points, bands at 7 k-points): 59 s on 16 vCPUs (Intel Xeon).", "Our DFT code, r²SCAN single point with band energies (3 atoms, 240 k-points, bands at 4 k-points): 4 s on 4 vCPUs (AMD EPYC).", "Our DFT code, r²SCAN DFPT Γ-point phonons, permittivity and Born charges with their ground state (3 atoms, 180 k-points, further k-points of its own for the field's response): 17 s on 16 vCPUs (Intel Xeon).", "pydefect, finite-size charge corrections, 12 runs: 2 s each on 4 vCPUs, summing to 24 s.", "Its runs, timed or not, include those on the perfect crystal, and the semilocal search for the defect's structures."]}}